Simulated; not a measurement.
{"formula": "BaLaNi10", "space_group": "Pmmm", "property": "magnetic ground state among collinear orders", "method": {"name": "r²SCAN", "program": "dft", "known_error": "On metals of V to Ni other than oxides and halides in our tests, it told rightly whether a magnet has a net moment or is an antiferromagnet in 82 of 96, made strong magnets' net moments 14% too large on average, and gave moments to 13 of 22 that have no magnetic order. Its competing phases and elements may have used any of our builds. Put on one zero, their energies agreed within 0.13 meV per atom in nine of ten, but about one magnetic run in fifty ended in another state."}, "notes": ["The moments are spins alone, and a site's is that within a sphere whose radius is about 0.4 of its atom's shortest bond.", "A label such as Ni1 counts that element's sites, in the structure's order.", "Moments that are too large can reverse the polarisation's sign, as they do in iron.", "In our tests r²SCAN made most magnetic metals' net moments too large, a few by over half. A weak moment can be several times too large, and even a large one may not be real."], "caution": "Some of these results are doubtful; see the notes after them.", "values": {"magnetic_order": "ferromagnetic", "kind_of_order_is_decided_in_this_method": true, "net_moment_μB_per_formula_unit": 4.15, "magnetisation_T": 0.28, "site_moments_μB": {"Ba": -0.06, "La": -0.09, "Ni1": 0.54, "Ni2": 0.56, "Ni3": 0.46, "Ni4": 0.48, "Ni5": 0.54}, "spin_polarisation_at_fermi_level_percent": -64, "list_of_orders": [{"order": "parallel spins", "energy_meV_per_magnetic_atom": 0}, {"order": "no moments", "energy_meV_per_magnetic_atom": 38}]}, "structure": {"cell": {"a": 3.915, "b": 5.047, "c": 8.752}, "sites": [["Ba", "1a", 0, 0, 0], ["La", "1g", 0, 0.5, 0.5], ["Ni", "1d", 0.5, 0, 0.5], ["Ni", "1f", 0.5, 0.5, 0], ["Ni", "2q", 0, 0, 0.3394], ["Ni", "2r", 0, 0.5, 0.1743], ["Ni", "4v", 0.5, 0.2545, 0.2581]], "relaxed_in": "r²SCAN", "starting_structure": "a calculated one from the Alexandria database"}, "ground_state": {"method": "r²SCAN", "program": "dft", "energy_above_hull_meV_per_atom": 65}, "notes_on_the_results": {"notes": ["By their coarse meshes of k-points, the list's energies can be several meV off.", "The polarisation is averaged over about 0.1 eV, and is negative since it favours the minority spin.", "This is the lowest state found from 11 collinear starts. The list's distances and energies, per Ni, are from rougher runs with fewer k-points, on the structure relaxed from parallel spins. With the two compared states relaxed and with the full k-points, the best other state lies 36 meV per Ni higher."]}}